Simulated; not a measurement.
{"formula": "AuGaSe2", "space_group": "Cc", "property": "relaxed structure and formation energy", "method": {"name": "r²SCAN+rVV10", "program": "our DFT code"}, "notes": ["A learned potential took the relaxation's first steps, and DFT finished it. No distortion of lower symmetry was looked for, except any that an order of spins or orbitals brings, so the crystal may be unstable against one.", "The values with spin–orbit coupling rest on a further run, with no atom moved. All the others leave it out. In our tests on six compounds, our DFT code and VASP differed by 0.01 eV per atom on average in the coupling's effect on the formation energy.", "The hull is built from a list of measured and predicted phases of these elements, in the same method. Most of those were relaxed by a learned potential and then loosely by DFT, which in a few left the potential's cell as it was.", "In our tests the cohesive energies of 22 transition metals missed by 0.4 eV per atom on average, and a compound carries its elements' errors in proportion.", "A label such as Se1 counts that element's sites, in the structure's order.", "The formation energy is relative to fcc Au, α-Ga and trigonal Se.", "The gap in r²SCAN+rVV10 is typically 20 to 30% too narrow, by our tests."], "structure": {"cell": {"a": 9.032, "b": 8.814, "c": 6.415, "beta": 131.82}, "sites": [["Au", "4a", 0, 0.0166, 0], ["Ga", "4a", 0.0891, 0.3811, 0.4598], ["Se", "4a", 0.1682, 0.3662, 0.1684], ["Se", "4a", 0.2617, 0.1699, 0.794]], "relaxed_in": "r²SCAN+rVV10", "before_relaxation": {"source": "a calculated one, made by putting other elements into a structure from the Materials Project or the Crystallography Open Database and relaxing it with the learned potential PET-OMat", "space_group": "Cc", "cell": {"a": 8.988, "b": 9.193, "c": 6.679, "beta": 130.5}, "sites": [["Au", "4a", 0, 0.0054, 0], ["Ga", "4a", 0.0933, 0.3816, 0.4692], ["Se", "4a", 0.1776, 0.3759, 0.1855], ["Se", "4a", 0.256, 0.1737, 0.7878]]}}, "values": {"formation_energy_eV_per_atom": -0.413, "energy_above_hull_meV_per_atom": 43, "cohesive_energy_eV_per_atom": 3.47, "band_gap_eV": 1.36, "gap_is_direct": false, "least_direct_gap_eV": 1.62, "density_g_per_cm3": 7.41, "volume_Å3_per_atom": 23.79, "magnetic_order": "none", "formation_energy_with_spin_orbit_eV_per_atom": -0.399, "band_gap_with_spin_orbit_eV": 1.28, "least_direct_gap_with_spin_orbit_eV": 1.54, "dimensions_of_bonding": 3, "is_polar": true, "nearest_neighbours_Å": {"Ga–Se": 2.41, "Au–Se": 2.43}, "neighbours": {"Au": "3 Se (1 at 2.43, 1 at 2.46 and 1 at 3.28 Å, the nearest two 161° apart), 1 Ga at 3.17 Å and 2 Au at 3.22 Å [1 more Se at 3.45 Å]", "Ga": "4 Se at 2.41 to 2.46 Å [GaSe₄ tetrahedron, angles 97 to 124°]", "Se1": "2 Ga at 2.41 and 2.45 Å and 2 Au at 2.46 and 3.28 Å", "Se2": "2 Ga at 2.43 and 2.46 Å and 1 Au at 2.43 Å"}, "shortest_distances_of_other_pairs_Å": {"Ga–Ga": 3.83}, "lowest_mixture_of_other_formulas": [{"formula": "Ga2Se3", "space_group": "Cc", "share_of_atoms": 0.625, "formation_energy_eV_per_atom": -0.694, "structure_is_from": "the Materials Project"}, {"formula": "AuSe", "space_group": "C2/m", "share_of_atoms": 0.25, "formation_energy_eV_per_atom": -0.088, "structure_is_from": "the Materials Project"}, {"formula": "Au", "share_of_atoms": 0.125}], "energy_above_that_mixture_meV_per_atom": 43}, "notes_on_the_results": {"notes": ["Through its 3 Se, Au shares corners with 2 Au (Au–Se–Au 135°) and 6 Ga. Through its 4 Se, Ga shares corners with 6 Au and 4 Ga (Ga–Se–Ga 104 to 114°).", "Another structure of this formula, one from OQMD in space group P4_2/m, lies 38 meV per atom above the crystal.", "No moments survive from a start with parallel spins.", "The band gap is indirect, from the zone-boundary point k = (0, 1, 0) to a point near k = (0, 0.15, 0). The least direct gap lies at the zone-boundary point k = (0, 1, 0). Here k is in the reciprocal axes of the conventional cell."], "on_the_method": {"known_error": "On compounds with a large volume per atom in our tests, it missed measured formation enthalpies by 0.06 eV per atom and volumes by 1.7% on average. Its competing phases and elements may have used any of our builds. Put on one zero, their energies agreed within 0.13 meV per atom in nine of ten, but about one magnetic run in fifty ended in another state."}}, "run_times": {"relaxation_and_ground_state": ["Our DFT code, r²SCAN+rVV10 single point, 3 runs (8 atoms): from 8 s (32 k-points) to 27 s (192 k-points) on 4 vCPUs (AMD EPYC), summing to 51 s.", "Our DFT code, r²SCAN+rVV10 relaxation (8 atoms, 48 k-points, 7 steps): 23 s on 4 vCPUs (AMD EPYC).", "Our DFT code, r²SCAN+rVV10 single point with band energies (8 atoms, 48 k-points, bands at 105 k-points): 9 s on 16 vCPUs (AMD EPYC).", "Our DFT code, r²SCAN+rVV10 single point with band energies, 4 runs (8 atoms, 48 k-points): from 11 s (bands at 11 k-points) to 13 s (bands at 17 k-points) on 4 vCPUs (AMD EPYC), summing to 47 s.", "Our DFT code, r²SCAN+rVV10+SOC single point with band energies (8 atoms, 32 k-points, bands at 13 k-points): 12 s on 16 vCPUs (AMD EPYC).", "Together these used 14 vCPU-minutes."]}}